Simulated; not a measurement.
{"material": "A free film of antipolar orthorhombic (Pbca) HfO2 with (201) faces, 5 layers of cations thick, at its crystal's own lattice, bare", "series": ["A free film of antipolar orthorhombic (Pbca) HfO2 with (201) faces, at its crystal's own lattice, bare. What changes is the thickness.", "A free film of HfO2 with faces that come from the fluorite cube's {110}, 5 layers of cations thick, at its crystal's own lattice, bare. What changes is the phase and its face.", "A free film of a compound in the phase antipolar orthorhombic (Pbca) with (201) faces, 5 layers of cations thick, at its crystal's own lattice, bare. What changes is the compound."], "method": "Plane-wave PAW DFT in VASP 6.6.1, with static nuclei and a 600 eV cutoff, on a neutral periodic film of Hf20O40 with 14 Å of vacuum and a dipole correction. It was cut from the crystal's r²SCAN+rVV10 structure (indexed on a cell of 9.976, 5.215 and 5.042 Å at 90.0°, 90.0° and 90.0°), with a face of 5.215 × 14.184 Å at 90.0°. Energies are on a 2×1 k-mesh that is shifted off Γ. Levels are on a 2×2 one with Γ, which can miss a band's edge, and so are HSE06's energies, as differences from r²SCAN+rVV10's. One-shot HSE06 is HSE06's energy and levels on r²SCAN+rVV10's orbitals, without self-consistency. There is no vibrational energy, substrate or electrode. The learned potential PET-MAD, with an electrostatic term of ours, relaxed 2591 arrangements of a face on 5 cuts of the crystal, with the inside held, and then 112 whole films. It also relaxed 9 starts made from the forms that like films take at another thickness or strain, in a smaller cell or in a like compound. With steps from PET-MAD, r²SCAN+rVV10 relaxed 3 structures, and this is the lowest that keeps the phase. The others ended -0.28 and -0.28 eV from it. No larger cell was searched, and no other phase unless this film or a like one fell into it. Every atom was free, with no symmetry. The other functionals' values are single points on that structure and on its crystal's. By our own marks, a film keeps its phase if at most a twentieth of its middle layers' bonds break, as few are new, and as vectors they lie within 0.35 Å of the crystal's on average. A bond that moves by over 1.2 Å counts as broken.", "known_errors": ["r²SCAN+rVV10's bare surface energies, as means over Wulff shapes, against 17 measured on oxides, nearly all by calorimetry on powders: 28% off on average (our mark is 25%), and 7 are too large in size; the changes between them are 79% off (mark 50%), and 37 of 49 go the right way. This missed our marks. The measurements disagree too: monoclinic ZrO2 has 3.45 J/m² by its heat of solution (Radha et al., 2009), and 1.93 by that of adsorbing water (Drazin and Castro, 2015).", "r²SCAN+rVV10's shifts of the outer atoms, against 18 from diffraction on TiO2, Al2O3, MgO and ZnO: 64% off on average (our mark is 40%), and 12 are too large in size; 16 of 18 have the right sign. This missed our marks.", "The crystals' ionisation energies in HSE06, one-shot or self-consistent, against 9 from photoemission on oxides and GaN: 7% off on average (our mark is 10%), and 3 are too large in size; the changes between them are 71% off (mark 50%), and 24 of 27 go the right way. This missed our marks.", "A search with twice the effort, from another seed, found a lower form, by over 0.02 J/m², in 0 of 40 bare films that keep their phase. The largest gain was 0.00 J/m², or 0% of their mean surface energy.", "The records give the forms so found, but a film with no such start may have missed as much.", "In PBEsol, Quantum ESPRESSO's energies for each area differ from VASP's by 1.1% on average, in 82 of our bare films.", "On average over the 348 of our bare HfO2 films that had both, one-shot HSE06 differs from self-consistent HSE06 by 0.3% in the energy for each area, +0.05 eV (+0.6%) in the ionisation energy and +0.13 eV (+2.5%) in the gap.", "Another code, our DFT code, with its own PAW files, puts the polar, antipolar and tetragonal crystals' r²SCAN+rVV10 energies over the monoclinic's within 2.1 meV per cation of VASP's, and within 3.5%."], "doubts": ["Some of these results are doubtful; see the notes after them."], "thickness_at_the_crystal's_density_nm": 0.89, "r²SCAN+rVV10_phase": "Of the 78 bonds that its middle has as cut, it has broken 1, and it has made 1 new. As vectors they lie 0.27 Å from the crystal's. The coordination there is 6.8. So it keeps its phase. It is only metastable, as another film that was found lies 0.28 eV a cell (14 meV per cation) lower in r²SCAN+rVV10, at the same lattice. Of the 78 bonds that that one's middle has as cut, it has broken 4, and it has made 2 new. As vectors they lie 0.39 Å from the crystal's. The coordination there is 7.2. So it has left its phase, as it was cut. Of the compound's crystals that we calculated, each turned and strained to fit, the nearest to its middle is polar orthorhombic (Pca2₁), with the atoms a root-mean-square 0.42 Å off, and the next is antipolar orthorhombic (Pbca), at 0.42 Å. That is no close fit.", "energies": {"about": "The film's energy over that of its crystal, for the area of its two faces, so it's their mean.", "surface_energy_J_per_m2": {"r²SCAN+rVV10": 1.989, "r²SCAN": 1.731, "PBEsol": 1.606, "LDA": 1.85, "one-shot HSE06": 1.589, "spread_as_percent_of_the_main_value": 20}, "the_compound's_usual_phase": "monoclinic (P2₁/c)", "the_film's_energy_over_that_phase's_crystal_meV_per_cation": {"r²SCAN+rVV10": 942.5, "r²SCAN": 843.4, "PBEsol": 783.8, "LDA": 882.9, "one-shot HSE06": 790.5}, "its_own_crystal's_part_of_that_meV_per_cation": {"r²SCAN+rVV10": 24.0, "r²SCAN": 44.1, "PBEsol": 42.3, "LDA": 28.9, "one-shot HSE06": 56.9}}, "r²SCAN+rVV10_stress": {"about": "The film's stress beyond its crystal's, as the mean of its two faces. It's positive where a face would shrink, and x is along the cell's first axis.", "surface_stress_N_per_m": {"xx": -0.83, "yy": 6.11, "xy": -0.08}}, "levels_eV": {"the_top's_vacuum_over_the_bottom's": {"r²SCAN+rVV10": -0.33, "r²SCAN": -0.33, "PBEsol": -0.28, "LDA": -0.28}, "about_the_edges": "Against the vacuum beside each face. The film's own edges are its last filled and first empty levels, wherever in the film they lie. The crystal's edges are those of the bulk, placed by the mean potential at the middle layers' cations, so they leave out surface states and confinement.", "the_film's_own_edges": {"r²SCAN+rVV10": {"top": {"ionisation_energy": 5.94, "electron_affinity": 2.16}, "bottom": {"ionisation_energy": 6.27, "electron_affinity": 2.49}, "gap": 3.78}, "one-shot HSE06": {"top": {"ionisation_energy": 6.68, "electron_affinity": 1.85}, "bottom": {"ionisation_energy": 7.01, "electron_affinity": 2.18}, "gap": 4.83}}, "the_crystal's_edges": {"r²SCAN+rVV10": {"top": {"ionisation_energy": 6.81, "electron_affinity": 1.92}, "bottom": {"ionisation_energy": 7.15, "electron_affinity": 2.25}, "gap": 4.9}, "one-shot HSE06": {"top": {"ionisation_energy": 7.57, "electron_affinity": 1.42}, "bottom": {"ionisation_energy": 7.91, "electron_affinity": 1.76}, "gap": 6.15}}}, "r²SCAN+rVV10_structure": {"about": "Coordinations are Hoppe's effective ones, with their weighted bond lengths. An anion's charge is Bader's, with its hydrogens'. A face's anions are those down to 1.2 Å under its outer layer of cations.", "space_group_within_0.05_A": "P1", "its_cut_leaves_two_like_faces": true, "the_crystal": {"coordination": 6.9, "bond_A": 2.132, "bader_charge_e": 2.66, "anions": ["8 O on 3 cations at 2.10 Å, -1.33 e", "8 O on 4 cations at 2.17 Å, -1.34 e"]}, "layers_of_cations_from_the_top": {"coordination": [4.9, 6.5, 6.8, 6.4, 5.3], "bond_A": [2.055, 2.135, 2.148, 2.128, 2.071], "bader_charge_e": [2.58, 2.64, 2.66, 2.64, 2.58]}, "spacings_between_them_A": [1.677, 1.726, 2.013, 1.366], "their_changes_from_the_crystal's_percent": [-5.4, -2.6, 13.5, -23.0], "each_face's_anions_and_any_foreign_ones_inside": {"top": ["2 O on 2 cations at 2.04 Å, -1.31 e", "6 O on 3 cations at 2.12 Å, -1.30 e"], "bottom": ["3 O on 2 cations at 2.00 Å, -1.26 e", "6 O on 3 cations at 2.11 Å, -1.30 e"]}, "cell_A": [[5.215, 0.0, 0.0], [0.0, 14.184, 0.0], [0.0, 0.0, 22.6]], "fractional_positions": {"O": "0.5188 0.9065 0.6913; 0.5123 0.4049 0.6900; 0.2515 0.1386 0.6713; 0.2614 0.6384 0.6709; 0.7296 0.6587 0.6571; 0.7339 0.1604 0.6551; 0.0976 0.2983 0.6275; 0.1201 0.7901 0.6197; 0.2343 0.0014 0.5930; 0.2244 0.5012 0.5902; 0.6224 0.8195 0.5858; 0.5959 0.3420 0.5821; 0.7419 0.0210 0.5809; 0.7523 0.5204 0.5808; 0.3965 0.1794 0.5636; 0.3761 0.6487 0.5421; 0.9101 0.2416 0.5280; 0.8859 0.7028 0.5205; 0.2433 0.8740 0.5082; 0.2594 0.3858 0.5009; 0.1017 0.0728 0.4933; 0.7496 0.9015 0.4923; 0.7545 0.4112 0.4856; 0.6108 0.1226 0.4609; 0.6608 0.5816 0.4406; 0.2027 0.5267 0.4333; 0.2710 0.7407 0.4323; 0.2454 0.2500 0.4300; 0.3719 0.9605 0.4183; 0.7358 0.7726 0.4162; 0.7631 0.2736 0.4129; 0.8779 0.9971 0.3898; 0.8297 0.4571 0.3582; 0.3388 0.3838 0.3530; 0.2545 0.1231 0.3500; 0.1004 0.8138 0.3452; 0.2460 0.6303 0.3352; 0.7308 0.1445 0.3344; 0.7123 0.6458 0.3332; 0.5550 0.8886 0.3087", "Hf": "0.4673 0.7738 0.6580; 0.5044 0.0376 0.6538; 0.5016 0.5312 0.6518; 0.4625 0.2720 0.6511; 0.0192 0.6430 0.5942; 0.0255 0.1438 0.5895; 0.9636 0.8948 0.5684; 0.9680 0.3862 0.5656; 0.4726 0.5142 0.5080; 0.4521 0.0136 0.5052; 0.5414 0.2658 0.5002; 0.5420 0.7625 0.4989; 0.0362 0.8773 0.4226; 0.9693 0.1362 0.4174; 0.0335 0.3887 0.4170; 0.9786 0.6516 0.3989; 0.4975 0.5284 0.3636; 0.4692 0.2429 0.3572; 0.5429 0.0121 0.3472; 0.4624 0.7631 0.3462"}}, "notes_on_the_results": {"doubts": ["No barrier towards the lower film was calculated, so this one may only rest on a shoulder on the way there."]}, "run_times": ["a crystal's r²SCAN+rVV10 relaxation in VASP, with steps from PET-MAD, 3 runs (12 to 24 atoms): 415 to 482 s each on 16 vCPUs (AMD EPYC).", "a search of the faces with the learned potential PET-MAD, 6 runs (60 atoms): 229 to 1,376 s each on 16 vCPUs (Intel Xeon).", "a film's r²SCAN+rVV10 relaxation in VASP, with steps from PET-MAD, 3 runs (60 atoms): 662 to 1,711 s each on 16 vCPUs (AMD EPYC, Intel Xeon).", "relaxations with the learned potential PET-MAD, 3 runs (60 atoms): 67 to 97 s each on 8 vCPUs (AMD EPYC, Intel Xeon).", "a film's single points in VASP, in r²SCAN+rVV10, r²SCAN, PBEsol and the LDA, with Bader's charges by critic2 (60 atoms): 1,680 s on 16 vCPUs (AMD EPYC).", "a film's one-shot HSE06 single point in VASP, after one in r²SCAN+rVV10 (60 atoms): 971 s on 32 vCPUs (AMD EPYC).", "a crystal's single points in VASP, in r²SCAN+rVV10, r²SCAN, PBEsol and the LDA, with Bader's charges by critic2, 3 runs (12 to 24 atoms): 176 to 378 s each on 16 vCPUs (AMD EPYC).", "a crystal's one-shot HSE06 single point in VASP, after one in r²SCAN+rVV10, 2 runs (24 atoms): 238 to 695 s each on 16 vCPUs (AMD EPYC).", "a crystal's one-shot HSE06 single point in VASP, after one in r²SCAN+rVV10 (12 atoms): 135 s on 8 vCPUs (AMD EPYC).", "a crystal's r²SCAN+rVV10 relaxation in VASP, with steps from PET-MAD, 6 runs (12 atoms): 264 to 519 s each on 8 vCPUs (AMD EPYC)."]}